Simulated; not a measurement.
{"material": "amorphous Si₈₉Zr₁₁ oxide", "nominal_atomic_percent": {"O": 66.67, "Si": 29.67, "Zr": 3.67}, "how_its_cells_were_made": "The learned potential PET-MAD-S 1.6 cooled 6 melts of about 100 atoms (starting temperature 4200 to 4500 K) at 92 to 99 K/ps, with its pressure corrected to DFT's, to 45% of their starting temperature, and then to 300 K in a few ps. VASP, in r²SCAN+rVV10 without spin, then relaxed each glass's atoms and volume at 0 K. Springs kept the hot anions from pairing. So fast a quench leaves more disorder than a real glass has, and the composition may really crystallise or unmix.", "cell": "Number 4 of 6. One cell's values scatter about the glass's.", "atoms_in_the_cell": {"O": 68, "Si": 30, "Zr": 4}, "structure": {"method": "A learned potential's quench, last relaxed in r²SCAN+rVV10 by our DFT code.", "cubic_cell_side_angstrom": 11.267, "positions_angstrom": {"O": [[8.42, 10.24, 8.33], [3.66, 9.92, 9.77], [5.18, 1.0, 5.34], [0.19, 4.49, 5.32], [4.73, 4.98, 4.6], [7.58, 3.95, 10.55], [9.46, 1.05, 7.43], [1.36, 2.66, 3.76], [0.28, 3.21, 9.12], [5.91, 4.85, 2.13], [11.17, 8.62, 9.6], [7.39, 0.77, 3.81], [2.92, 1.56, 9.74], [3.44, 3.87, 2.66], [10.36, 5.25, 10.31], [9.75, 1.27, 4.82], [8.24, 5.77, 9.04], [3.23, 7.99, 0.2], [5.8, 2.82, 3.53], [3.47, 5.42, 0.17], [8.38, 7.82, 7.39], [7.28, 8.97, 0.73], [0.49, 2.1, 6.24], [3.64, 6.08, 6.69], [2.7, 10.96, 3.65], [7.96, 1.4, 9.58], [4.55, 2.17, 7.64], [6.71, 0.68, 7.39], [1.51, 5.52, 9.59], [0.04, 1.13, 0.26], [10.52, 5.54, 3.11], [10.13, 10.05, 0.48], [5.5, 2.31, 10.06], [10.7, 7.66, 0.78], [8.92, 9.74, 5.66], [3.89, 6.93, 2.45], [8.15, 6.72, 0.07], [4.16, 10.94, 7.39], [9.13, 4.73, 0.94], [0.44, 11.15, 8.85], [10.46, 7.77, 4.6], [9.19, 5.73, 5.45], [2.63, 3.84, 5.73], [2.37, 6.21, 4.44], [7.14, 2.06, 0.83], [9.56, 0.85, 2.2], [9.43, 9.63, 3.12], [6.11, 6.41, 7.55], [10.69, 9.21, 7.27], [0.6, 10.76, 2.26], [3.59, 10.47, 1.1], [3.61, 3.98, 9.21], [2.71, 1.57, 1.77], [8.61, 3.04, 3.25], [1.4, 9.68, 0.01], [4.99, 0.49, 2.78], [5.59, 6.96, 0.39], [4.46, 8.46, 7.58], [10.81, 5.36, 7.69], [8.43, 7.01, 3.09], [1.48, 6.39, 1.9], [1.99, 9.3, 7.89], [9.44, 3.38, 6.52], [6.79, 7.97, 9.5], [0.26, 10.11, 4.73], [3.95, 6.55, 9.18], [1.08, 3.67, 1.34], [1.85, 8.56, 3.27]], "Si": [[1.35, 10.07, 3.52], [5.16, 0.86, 6.94], [2.12, 2.97, 2.35], [9.07, 9.25, 7.21], [4.57, 6.86, 7.73], [3.01, 9.53, 11.21], [3.48, 0.25, 2.32], [0.12, 4.82, 9.1], [4.07, 6.78, 0.85], [10.7, 0.11, 1.35], [10.08, 9.35, 4.58], [4.93, 4.18, 3.21], [1.2, 3.23, 5.26], [8.11, 0.56, 8.2], [6.86, 7.72, 11.08], [7.41, 6.96, 8.36], [2.37, 7.04, 3.05], [10.2, 4.79, 6.28], [3.11, 5.35, 9.86], [11.23, 8.93, 11.18], [9.62, 6.48, 4.07], [4.14, 2.47, 9.18], [7.04, 2.38, 10.51], [3.56, 9.66, 8.17], [0.49, 9.59, 8.4], [8.83, 1.46, 3.51], [5.86, 1.24, 3.9], [8.66, 5.28, 10.59], [3.33, 5.27, 5.35], [10.11, 1.93, 6.25]], "Zr": [[7.57, 3.76, 1.77], [8.89, 8.37, 1.71], [11.21, 5.34, 1.3], [0.94, 1.49, 9.83]]}}, "density": {"method": "The volume that VASP's r²SCAN+rVV10 gave after the learned potential's quench.", "known_error": "It was 4% from the measured density (root mean square) in 45 oxide glasses and dense films.", "g_per_cm3": 2.66}, "thermal_conductivity": {"method": "Calculated by the harmonic theory of Allen and Feldman, in r²SCAN+rVV10 without spin, by our plane-wave PAW DFT code. That relaxed the cell's atoms again at its volume, to 0.003 eV/Å, and found its force constants by perturbation theory, at 500 eV and Γ. They were interpolated to 4×4×4 wavevectors, with the long-ranged forces of the Born charges. A mode's diffusivity sums its couplings to the others by the heat flux, and we gave that sum's delta function a Gaussian's standard deviation of 1.5 meV, which is four spacings of the lower half of the modes. The modes have Bose–Einstein statistics, and the structure is frozen at every temperature. Anharmonicity, the long free paths of sound waves, any electrons' heat and a film's interfaces are left out.", "known_error": "It usually reads low, and it failed its check on films. For about 55 bulk oxide glasses at room temperature, it gave a median 0.8 of the measured value, and 0.65 to 1.1 for eight in ten. About a quarter of those were measured as diffusivities, which we multiplied by our own heat capacities. For 19 oxide and nitride films the median was 0.8 too, but that range was 0.5 to 1.6, and it predicted the changes between one laboratory's films no better than assuming none. In–Zn and In–Ga–Zn oxides read 0.45 to 0.75, and no oxide of Hf or Zr could be checked. Other temperatures are nearly unchecked, and the cold values can be much lower still, as Si₃N₄'s was at 100 K.", "at_300_k_w_per_m_k": 0.878, "along_x_y_and_z_at_300_k_w_per_m_k": [0.946, 0.852, 0.838], "by_temperature_w_per_m_k": {"100 K": 0.447, "150 K": 0.613, "200 K": 0.729, "250 K": 0.814, "300 K": 0.878, "400 K": 0.968, "500 K": 1.02, "600 K": 1.06}}, "dielectric_response": {"method": "Perturbation theory in r²SCAN+rVV10 by our DFT code, on a shifted 2×2×2 mesh, with the ions' part from the harmonic modes at Γ. One soft mode can dominate that part in a cell.", "known_error": "These weren't themselves checked against measurements. In 356 oxide cells both constants were a median 2% above those of a method in VASP, whose static constant erred by about 25% against measured oxides. That one was 1.6 to 1.8 times too high for five of nine films with much La or Zr, and only 0.4 to 0.6 of the four highest measured constants, those of Nb₂O₅, SrTa₂O₆, LaLuO₃ and a bismuth borate.", "electronic_dielectric_constant": 2.42, "static_dielectric_constant": 4.92, "mean_born_charges_e": {"O": -1.71, "Si": 3.33, "Zr": 4.12}}, "run_times": ["r²SCAN+rVV10 relaxation, perturbation theory with a field and Allen–Feldman sums in our DFT code (102 atoms): 495 s on 16 vCPUs (AMD EPYC)."]}